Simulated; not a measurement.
{"formula": "Ca3BCNBr2", "space_group": "Pnma", "property": "effective masses", "method": {"name": "r²SCAN without spin–orbit coupling or phonons, as the bare bands' conductivity masses, averaged over each edge's carriers at 300 K", "program": "The DFT code and BoltzTraP2 26.3.1", "known_error": "We have no test on bands as narrow as its holes', whose masses depend strongly on the functional, and whose real carriers often hop as small polarons, while in our tests the electrons' masses of 12 semiconductors were 8% off HSE06's."}, "notes": ["A carrier's mass is the harmonic mean over directions.", "The distance to the next band is the least at one k-point, among the states within 0.1 eV of the edge.", "The remaining notes are on the crystal's structure and ground state.", "The gap in r²SCAN is typically 20 to 30% too narrow, by our tests."], "structure": {"cell": {"a": 14.505, "b": 3.899, "c": 11.354}, "sites": [["Ca", "4c", 0.1039, 0.25, 0.1452], ["Ca", "4c", 0.3062, 0.25, 0.2961], ["Ca", "4c", 0.3564, 0.25, 0.9302], ["B", "4c", 0.2578, 0.25, 0.5963], ["C", "4c", 0.2951, 0.25, 0.715], ["N", "4c", 0.2287, 0.25, 0.4828], ["Br", "4c", 0.0606, 0.25, 0.8952], ["Br", "4c", 0.4884, 0.25, 0.1377]], "relaxed_in": "r²SCAN", "starting_structure": "a calculated one from the Materials Project"}, "values": {"electron_mass_mₑ": 0.9, "electron_masses_by_direction_mₑ": {"along b": 0.6, "along a": 0.99, "along c": 1.6}, "electron_density_of_states_mass_mₑ": 1.1, "effective_density_of_conduction_states_at_300_K_per_cm3": 2.9e+19, "conduction_bottom_at": "Γ", "distance_to_the_next_conduction_band_eV": 0.0, "hole_mass_mₑ": 3.0, "hole_masses_by_direction_mₑ": {"along b": 1.3, "along c": 6.7, "along a": 15}, "hole_density_of_states_mass_mₑ": 3.7, "effective_density_of_valence_states_at_300_K_per_cm3": 1.8e+20, "valence_top_at": "Γ", "distance_to_the_next_valence_band_eV": 0.0}, "ground_state": {"method": "r²SCAN", "program": "dft", "energy_above_hull_meV_per_atom": 0, "magnetic_order": "none"}, "run_times": {"this_property": ["r²SCAN single point with band energies, 6 runs (32 atoms, 20 k-points): from 36 s (bands at 28 k-points) to 2.5 min (bands at 320 k-points) on 16 vCPUs (Intel Xeon), summing to 8.7 min.", "BoltzTraP2, band interpolation and Boltzmann transport (32 atoms, 11 bands, 538 irreducible k-points): 13 s on 4 vCPUs (Intel Xeon).", "Together these used 2.3 vCPU-hours."]}}